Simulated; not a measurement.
{"formula": "Sc4Co2RhZn", "space_group": "R-3m", "property": "magnetic moments under pressure", "method": {"name": "r²SCAN, from cells of slightly less and more volume with the shape and atoms relaxed, at 0 K", "program": "dft", "known_error": "In our tests of r²SCAN on three strongly magnetic metals, the net moment's fall with pressure was within 12% of the measured one in two of them, but three times too small in YFe₂, and in 29 crystals whose d ln m/d ln V was 1 or more, another meta-GGA found no magnetic order in half, and typically differed by a factor of two in the rest."}, "notes": ["The remaining notes are on the crystal's structure and ground state.", "r²SCAN puts the magnetic metals Cr, Fe and Co too low in energy beside many of their compounds, so one that has been made can seem unstable, most of all where that element is among its competing phases.", "r²SCAN can give a metal moments that are too large, or that the real one lacks, and can choose the wrong order."], "caution": "The crystal's structure or ground state is in some doubt; see the notes after the results.", "values": {"log_moment_slope_with_log_volume": 1.39, "hydrostatic_bulk_modulus_GPa": 102}, "structure": {"cell": {"a": 4.543, "c": 22.345}, "sites": [["Sc", "6c", 0, 0, 0.1224], ["Sc", "6c", 0, 0, 0.3731], ["Co", "6c", 0, 0, 0.2492], ["Rh", "3a", 0, 0, 0], ["Zn", "3b", 0, 0, 0.5]], "relaxed_in": "r²SCAN", "starting_structure": "a calculated one from the Alexandria database"}, "ground_state": {"method": "r²SCAN", "program": "dft", "energy_above_hull_meV_per_atom": 30, "magnetic_order": "antiferromagnetic"}, "notes_on_the_results": {"notes": ["With 2% less and more volume (steps of 0.02 in ln V), and the shape and atoms relaxed, in the same magnetic order, the pressure changes by +2.12 and −1.95 GPa, which is a bulk modulus of 102 GPa. Each 1% of volume changes a by 0.34% and c by 0.33%.", "The integral of the spin density's size, which is 0.57 μB per atom, changes by −2.88% when squeezed and by +2.68% when stretched, so d ln m/d ln V is 1.39.", "The remaining notes are on the crystal's structure and ground state.", "In its magnetic order, a distortion shifts atoms by up to 0.01 Å, which is averaged out in the structure that is given."]}, "run_times": {"this_property": ["r²SCAN relaxation in a fixed cell, 7 runs (16 atoms, 384 k-points, spin-polarised): from 39 s (1 step) to 81 s (3 steps) on 16 vCPUs (AMD EPYC), summing to 6.4 min."]}}